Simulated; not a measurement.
{"what": "The passage of one Au atom through monolayer h-BN with a single B vacancy.", "series": ["Metals through monolayer h-BN with a single B vacancy (the metal changes)", "Au through monolayer h-BN with a single B vacancy, under biaxial tension (the strain changes)", "Au through openings in monolayer h-BN (the opening changes)"], "method": "Plane-wave PAW DFT in our DFT code, with a smooth cutoff about 510 eV, Gaussian smearing of 0.01 eV, a dipole correction and a search for lower electronic states at each minimum and top. Structures, and every value that names no other method, are from r²SCAN+rVV10 on Γ alone, at its own lattice constant. The values of HSE06+rVV10, rev-vdW-DF2, RPBE are single points at those structures, and not their own minima or saddles. HSE06's rVV10 has our DFT code's own fitted damping. RPBE has no dispersion. The periodic cell is neutral, with one guest, and the sheet free-standing, with no substrate, metal film or field. Energies are static, with no zero-point or thermal terms, and with collinear spin and no spin–orbit coupling.", "search": "The learned potential PET-MAD-S 1.6 proposed the structures: it dropped the atom on up to ten spots of each face (or of one, where they're alike) and put it at 16 random places in the sheet, all within 2.3 Å of the defect's middle, and relaxed 5 ways through, of which 1 had its minima relaxed in DFT. The minima and tops given here were then relaxed in r²SCAN+rVV10, with every atom free and the cell fixed, the tops by a climbing elastic band. The atom was also dropped into the widest channel in r²SCAN+rVV10 itself. The path is the lowest over all those hops, which may be joined through copies by symmetry. Hops that looked far lower than the highest weren't climbed. No path was tried on which the atom stays behind in place of one of the sheet's, so a lower route may exist.", "lab_check": "The barriers are unchecked, as we found no measured one for a metal's passage through a known opening. Against related measurements, mostly on supported sheets or bulk crystals, r²SCAN+rVV10 missed two of our marks. Taking a top under the free atom's energy plus 0.3 eV as passable, it gave 4 of 5 reported outcomes (3 of them inferred with DFT's help), but not the only one that was blocked, Au at bilayer silica. For K on graphene it gave a binding 46% (0.46 eV) stronger, and a height just over 7% lower, than those on graphite, against marks of 25% and 7%. It met our marks on 6 bond lengths in graphene's holes (1.2% off on average; 4 are EXAFS fits of N-doped carbon powders) and on adatoms' sites and magnetism (5 of 6 right, but not Co's site).", "known_errors": "The search can miss a lower path or minimum. A second one, with other random starts and twice the effort, moved 5 of 58 random cases' barriers by over 0.1 eV: one down by 0.4 eV (53%), and four up by 8 to 14%. Another learned potential led DFT to a barrier over 0.1 eV lower in 2 of 27 (by 4 to 5%), and to such a deeper minimum in 1 of 28 (by 7% of its binding). Cells about twice as large moved 10 barriers by 0.05 eV on average (1.5% of their mean, but 45% of the smallest), and their binding energies by up to 7%, though the cases that depend most on the k-mesh weren't among them. In 4 cases VASP, on the same structures, differed by up to 0.02 eV in the barrier (at most 8%) and up to 0.13 eV in the binding energy (29% of that one).", "definitions": "A minimum counts if the guest has pulled none of the sheet's atoms from its place and lies within 3.1 Å of the defect's axis, or else only where no other was found. A landing is the lowest such one that an atom dropped from that side relaxed into, which can lie within the sheet, or at which the proposed paths stopped at over 0.5 Å from the middle on that side, if the way from there has the same top. A barrier is the path's top over that landing, so it leaves out the energy to get away again afterwards. The binding energy is the free atom's and the empty sheet's, less that of the deepest minimum that counts, which needn't lie on the path. A height is over the sheet's middle plane, as that lies about the atom. The solid metal is fcc Au.", "empty_sheet": {"cell": "N36B35", "unstrained_lattice_constant_A": 2.499, "faces_are_alike": true, "widest_straight_channel_radius_to_the_nuclei_A": 1.56, "buckling_A": 0.51, "cell_moment_muB": {"r²SCAN+rVV10": 1.0, "HSE06+rVV10": 1.0, "rev-vdW-DF2": 1.0, "RPBE": 1.0}, "highest_filled_and_lowest_empty_level_from_the_upper_vacuum_eV": {"r²SCAN+rVV10": [-6.07, -4.8], "HSE06+rVV10": [-6.62, -4.47]}, "about": "This is the lowest form that was found from starts near the plain cut. One whose atoms have hopped to other sites could be lower.", "largest_move_as_the_opening_relaxed_A": 0.3}, "free_atom_moment_muB": {"r²SCAN+rVV10": 1.0, "HSE06+rVV10": 1.0, "rev-vdW-DF2": 1.0, "RPBE": 1.0}, "outcome": "In r²SCAN+rVV10 the cell's moment is 2 μB at the upper landing and 0 at the top, so the barrier assumes that the spin changes freely on the way. In r²SCAN+rVV10 the opening holds the atom 3.4 eV more tightly than the perfect sheet does, so getting away costs more than passing.", "energies": {"barrier_from_above_eV": {"r²SCAN+rVV10": 0.85, "HSE06+rVV10": 0.83, "rev-vdW-DF2": 0.75, "RPBE": 0.85}, "binding_energy_eV": {"r²SCAN+rVV10": 3.94, "HSE06+rVV10": 3.84, "rev-vdW-DF2": 3.89, "RPBE": 3.1}, "top_over_the_free_atom_eV": {"r²SCAN+rVV10": -3.08, "HSE06+rVV10": -3.01, "rev-vdW-DF2": -3.13, "RPBE": -2.25}, "deepest_minimum_over_the_solid_metal_eV": {"r²SCAN+rVV10": -0.12}, "top_over_the_solid_metal_eV": {"r²SCAN+rVV10": 0.73}, "deepest_minimum_over_an_adatom_on_the_perfect_sheet_eV": {"r²SCAN+rVV10": -3.39, "HSE06+rVV10": -3.52, "rev-vdW-DF2": -3.52, "RPBE": -3.29}, "top_over_an_adatom_on_the_perfect_sheet_eV": {"r²SCAN+rVV10": -2.54, "HSE06+rVV10": -2.69, "rev-vdW-DF2": -2.77, "RPBE": -2.44}}, "agreement": {"barrier_from_above": "The 4 functionals span 0.10 eV (12% of r²SCAN+rVV10's value), and agree on the sign.", "binding_energy": "The 4 functionals span 0.84 eV (21% of r²SCAN+rVV10's value), and agree on the sign.", "top_over_the_free_atom": "The 4 functionals span 0.88 eV (29% of r²SCAN+rVV10's value), and agree on the sign."}, "rates": {"about": "log₁₀ of the passages a second of an atom at the upper landing, by Arrhenius's law with an assumed, and not calculated, attempt frequency of 10¹³ per second. It leaves out getting away on the far side, and the atom's leaving by easier ways.", "at_100_C": {"r²SCAN+rVV10": 1.5, "HSE06+rVV10": 1.8, "rev-vdW-DF2": 2.9, "RPBE": 1.5, "spread_in_decades": 1.4}, "at_400_C": {"r²SCAN+rVV10": 6.6, "HSE06+rVV10": 6.8, "rev-vdW-DF2": 7.4, "RPBE": 6.6, "spread_in_decades": 0.7}}, "landing_from_above": {"height_A": 1.42, "nearest_neighbours_A": {"N": [2.03, 2.03, 2.03]}, "guest_hirshfeld_moment_muB": 0.79, "guest_bader_charge_e": 0.75, "largest_move_of_a_sheet_atom_A": 1.1, "cell_moment_muB": {"r²SCAN+rVV10": 2.0, "HSE06+rVV10": 2.0, "rev-vdW-DF2": 2.0, "RPBE": 2.0}, "highest_filled_and_lowest_empty_level_from_the_upper_vacuum_eV": {"r²SCAN+rVV10": [-5.37, -3.89], "HSE06+rVV10": [-6.06, -3.62]}}, "top_of_the_path": {"height_A": 0.72, "nearest_neighbours_A": {"N": [1.93, 1.94, 1.97]}, "guest_hirshfeld_moment_muB": 0.0, "guest_bader_charge_e": 0.81, "largest_move_of_a_sheet_atom_A": 1.47, "cell_moment_muB": {"r²SCAN+rVV10": 0.0, "HSE06+rVV10": 0.0, "rev-vdW-DF2": 0.0, "RPBE": 0.0}, "highest_filled_and_lowest_empty_level_from_the_upper_vacuum_eV": {"r²SCAN+rVV10": [-5.49, -4.22], "HSE06+rVV10": [-6.16, -3.94]}, "energy_of_bending_the_sheet_alone_eV": 1.31}, "path": {"about": "From above to below, in r²SCAN+rVV10. Energies count from the landing from above, and the images' include the smearing's entropy.", "steps": [{"minimum_eV": 0.0, "height_A": 1.42, "nearest_neighbours_A": {"N": [2.03, 2.03, 2.03]}}, {"hop": "climbed", "top_eV": 0.85, "images_height_A": [1.42, 1.37, 0.72, 0.13, -0.39, -1.33, -1.42], "images_eV": [0.0, 0.16, 0.85, 0.76, 0.8, 0.25, 0.0], "images_cell_moment_muB": [2.0, 2.0, 0.0, 0.0, 0.0, 2.0, 2.0]}, {"minimum_eV": 0.0, "height_A": -1.42, "nearest_neighbours_A": {"N": [2.03, 2.03, 2.03]}}], "crosses_this_far_from_the_axis_A": 0.4}, "structures": {"about": "Cartesian positions in Å, from r²SCAN+rVV10, of the guest and of 24 of the sheet's atoms about its way.", "cell": [[14.996, 0.0, 0.0], [-7.498, 12.987, 0.0], [0.0, 0.0, 14.0]], "empty": ["N 1.34 -0.78 0.00", "B -1.26 2.16 0.10", "N 0.02 1.59 0.26", "N -1.25 3.62 0.09", "B 1.22 -2.18 0.00", "N 2.50 -2.89 0.01", "B 2.50 0.03 0.00", "N 3.75 -0.72 -0.01", "B 1.28 2.18 0.10", "N 2.52 1.46 0.01", "B 0.00 4.34 0.08", "N 1.26 3.63 0.08", "B 3.74 -2.16 0.00", "B 3.76 2.18 0.00", "N -3.76 -0.73 -0.09", "B -3.75 -2.17 -0.08", "N -2.51 -2.91 -0.08", "B -2.50 0.01 -0.10", "N -1.37 -0.81 -0.26", "B -3.75 2.16 0.00", "N -2.50 1.44 0.00", "B 0.00 -4.35 0.00", "B -1.25 -2.20 -0.10", "N -0.01 -2.91 -0.02"], "landing_from_above": ["Au 0.00 0.00 1.90", "N 1.49 -0.86 0.83", "B -1.27 2.23 0.43", "N 0.00 1.73 0.84", "N -1.26 3.63 0.07", "B 1.29 -2.22 0.43", "N 2.51 -2.91 0.07", "B 2.57 -0.01 0.43", "N 3.78 -0.72 0.07", "B 1.27 2.23 0.43", "N 2.51 1.45 0.38", "B 0.00 4.34 -0.02", "N 1.26 3.63 0.07", "B 3.76 -2.17 -0.02", "B 3.75 2.16 0.11", "N -3.77 -0.72 0.06", "B -3.76 -2.17 -0.03", "N -2.51 -2.91 0.06", "B -2.57 -0.01 0.43", "N -1.49 -0.86 0.83", "B -3.75 2.16 0.11", "N -2.51 1.45 0.37", "B 0.00 -4.33 0.10", "B -1.29 -2.22 0.43", "N 0.00 -2.90 0.37"], "top_of_the_path": ["Au 0.16 0.20 1.04", "N 1.67 -1.01 1.42", "B -1.31 2.24 -0.29", "N -0.06 1.62 -0.26", "N -1.29 3.67 -0.41", "B 1.39 -2.26 0.78", "N 2.56 -2.94 0.27", "B 2.60 -0.12 0.70", "N 3.80 -0.76 0.26", "B 1.23 2.19 -0.03", "N 2.44 1.38 0.39", "B -0.01 4.35 -0.33", "N 1.26 3.63 -0.18", "B 3.79 -2.21 0.15", "B 3.71 2.14 0.24", "N -3.77 -0.71 -0.07", "B -3.74 -2.16 0.02", "N -2.49 -2.88 0.20", "B -2.55 0.04 0.07", "N -1.43 -0.75 0.49", "B -3.78 2.19 -0.23", "N -2.53 1.47 -0.16", "B 0.01 -4.31 0.31", "B -1.24 -2.17 0.45", "N 0.04 -2.87 0.59"]}, "run_times": ["relaxation with r²SCAN+rVV10 in our DFT code (2 atoms): 4 s on 8 vCPUs (AMD EPYC).", "starting structures, relaxed by the learned potential PET-MAD-S 1.6 (71 atoms): 75 s on 4 vCPUs (AMD EPYC).", "r²SCAN+rVV10 relaxations in our DFT code, with searches for lower electronic states, 17 runs (71 to 72 atoms): 71 to 225 s each on 16 vCPUs (AMD EPYC, Intel Xeon).", "a search for resting places and paths, by the learned potential PET-MAD-S 1.6 (72 atoms): 446 s on 8 vCPUs (Intel Xeon).", "r²SCAN+rVV10 climbing elastic band in our DFT code, with a search for lower electronic states at its top (72 atoms): 1,004 s on 16 vCPUs (Intel Xeon).", "single points in our DFT code, with searches for lower electronic states, by r²SCAN+rVV10, rev-vdW-DF2, RPBE, 4 runs (1 to 72 atoms): 49 to 192 s each on 16 vCPUs (AMD EPYC, Intel Xeon).", "HSE06+rVV10 single point in our DFT code, started from r²SCAN+rVV10's, with searches for lower electronic states, 4 runs (1 to 72 atoms): 19 to 52 s each on one H200.", "single points in our DFT code, with searches for lower electronic states, by r²SCAN+rVV10 (71 atoms): 88 s on 16 vCPUs (Intel Xeon).", "r²SCAN+rVV10 relaxation of the solid metal in our DFT code (1 atoms): 14 s on 8 vCPUs (AMD EPYC)."]}